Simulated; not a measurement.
{"formula": "LiGa(NH2)4", "space_group": "P2_1", "property": "band gap under pressure", "method": {"name": "r²SCAN+rVV10, from cells of slightly less and more volume with the shape and atoms relaxed, at 0 K", "program": "dft", "known_error": "In our tests of r²SCAN on nine mostly stiff crystals without moments, the gap's dE/d ln V was on average 1.0 eV from the measured one and its dE/dP 7 meV per GPa, though a soft crystal's error per GPa can be many times that."}, "notes": ["Its molecules, chains or layers are only weakly bound to one another, so the modulus, and any slope per GPa, is rough.", "The remaining notes are on the crystal's structure and ground state.", "The gap in r²SCAN+rVV10 is typically 20 to 30% too narrow, by our tests."], "caution": "The crystal's structure or ground state is in some doubt; see the notes after the results.", "values": {"gap_slope_with_pressure_meV_per_GPa": 124, "gap_slope_with_log_volume_eV": -1.98, "least_direct_gap_slope_with_log_volume_eV": -1.98, "hydrostatic_bulk_modulus_GPa": 15.9}, "structure": {"cell": {"a": 5.834, "b": 7.285, "c": 5.741, "beta": 103.85}, "sites": [["Li", "2a", 0.1173, 0, 0.3934], ["Ga", "2a", 0.3777, 0.2773, 0.65], ["N", "2a", 0.2382, 0.4879, 0.7594], ["N", "2a", 0.2409, 0.0613, 0.7626], ["N", "2a", 0.2459, 0.2539, 0.3113], ["N", "2a", 0.2841, 0.7793, 0.2825], ["H", "2a", 0.158, 0.0986, 0.8925], ["H", "2a", 0.113, 0.3463, 0.2558], ["H", "2a", 0.2484, 0.4864, 0.9386], ["H", "2a", 0.2206, 0.6612, 0.3386], ["H", "2a", 0.2147, 0.7814, 0.1019], ["H", "2a", 0.3191, 0.6066, 0.7314], ["H", "2a", 0.3726, -0.0228, 0.8502], ["H", "2a", 0.359, 0.2694, 0.2037]], "relaxed_in": "r²SCAN+rVV10", "starting_structure": "a calculated one from the Materials Project"}, "ground_state": {"method": "r²SCAN+rVV10", "program": "dft", "energy_above_hull_meV_per_atom": 6, "band_gap_eV": 3.51, "magnetic_order": "none"}, "notes_on_the_results": {"notes": ["With 2% less and more volume (steps of 0.02 in ln V), and the shape and atoms relaxed, the pressure changes by +0.34 and −0.29 GPa, which is a bulk modulus of 15.9 GPa. Each 1% of volume changes a by 0.23%, b by 0.40% and c by 0.38%, and the angles too.", "The r²SCAN+rVV10 gap changes by +41 meV when squeezed and by −38 meV when stretched, so dE/d ln V is −1.98 eV and dE/dP is 124.4 meV per GPa.", "The gap stays direct, so the least direct gap has nearly the same slope.", "The remaining notes are on the crystal's structure and ground state.", "The crystal lies 6 meV per atom above another structure of this formula, one from the Materials Project in space group P2_1/c."]}, "run_times": {"this_property": ["r²SCAN+rVV10 relaxation in a fixed cell, 9 runs (28 atoms, 160 k-points): from 10 s (1 step) to 36 s (7 steps) on 16 vCPUs (AMD EPYC), summing to 3.8 min.", "r²SCAN+rVV10 single point with band energies, 3 runs (28 atoms): from 9 s (45 k-points, bands at 59 k-points) to 13 s (40 k-points, bands at 68 k-points) on 16 vCPUs (AMD EPYC), summing to 33 s.", "Together these used 69 vCPU-minutes."]}}